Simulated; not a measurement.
{"formula": "Ba2ZnNpO6", "space_group": "Fm-3m", "property": "electric field gradients and quadrupole couplings", "method": {"name": "r²SCAN+U (U = 1 eV on Np)", "program": "dft", "known_error": "In our tests on 74 crystals, none a known magnet or with a U, 83 quadrupole couplings lay typically 10% from the measured ones, but small ones can be far off, and in four salts with nearly degenerate d orbitals Fe's Mössbauer splittings were mostly 1.6 to 3 times too large."}, "notes": ["The gradients are for atoms at rest. Vzz is the tensor's principal value of largest size. A coupling is the size of eQVzz/h, for the isotope's tabulated quadrupole moment Q (Stone, IAEA, INDC(NDS)-0833, 2021).", "Spin–orbit coupling is left out, which can move the gradients at and beside Np. In our tests it moved some heavy elements' by next to nothing, and Bi's in Bi₂Se₃ by over half.", "The gradients are those of the magnetic state, whose order, uneven filling of the orbitals or slight distortion can give a site a gradient or an asymmetry that the structure's symmetry forbids. Where it makes a site's atoms differ, the largest is given. An NQR line leaves out the hyperfine field of that order, which would split it.", "The remaining notes are on the crystal's structure and ground state.", "The ground state's moments on neptunium are the spins alone, without the orbital moments that spin–orbit coupling brings. The real moments on neptunium, and their order, may be quite different, or they may vanish.", "With spin–orbit coupling a gap in r²SCAN+U is usually too narrow, so it needn't be nearer the real one than the gap without.", "r²SCAN+U can choose the wrong magnetic order, or give one to a crystal that really has none."], "caution": "The crystal's structure or ground state is in some doubt; see the notes after the results.", "structure": {"cell": {"a": 8.361}, "sites": [["Ba", "8c", 0.25, 0.25, 0.25], ["Zn", "4a", 0, 0, 0], ["Np", "4b", 0.5, 0.5, 0.5], ["O", "24e", 0.2531, 0, 0]], "relaxed_in": "r²SCAN+U (U = 1 eV on Np)", "starting_structure": "a calculated one from the Alexandria database"}, "values": {"sites": {"Ba": {"Vzz_1e21_V_per_m2": 0.0}, "Zn": {"Vzz_1e21_V_per_m2": 0.029, "asymmetry": 0.0, "isotope": "67Zn", "quadrupole_coupling_size_MHz": 0.086, "highest_NQR_line_MHz": 0.026}, "Np": {"Vzz_1e21_V_per_m2": null}, "O": {"Vzz_1e21_V_per_m2": 3.88, "asymmetry": 0.0, "Vzz_axis": "along ⟨100⟩ (along its bonds to Np and Zn)", "isotope": "17O", "quadrupole_coupling_size_MHz": 2.4, "highest_NQR_line_MHz": 0.721}}}, "ground_state": {"method": "r²SCAN+U", "program": "dft", "energy_above_hull_meV_per_atom": 0, "magnetic_order": "antiferromagnetic"}, "notes_on_the_results": {"notes": ["In 10²¹ V/m², Vzz comes out as +0.13 (asymmetry 0.00) at Np. That isn't given as a value, since the f shell may be partly filled, and this calculation can't be relied on for which of its orbitals are filled.", "Among the atoms of O, Vzz lies along 3 different directions.", "By Löwdin's projections, O's p orbital along the axis of Vzz holds 1.56 electrons, and the two across it 1.66 each on average. These counts move charge from anions to cations, so they compare only between sites with like neighbours, and to about 0.03 electron. In our tests an imbalance of under 0.2 electron followed the gradient poorly.", "The remaining notes are on the crystal's structure and ground state.", "The electrons with a U may settle in several states, and this is the lowest that a search found in this cell."]}, "run_times": {"this_property": ["r²SCAN+U single point with electric field gradients (20 atoms, 216 k-points, spin-polarised): 35 s on 16 vCPUs (Intel Xeon).", "r²SCAN+U single point (20 atoms, 216 k-points, spin-polarised): 54 s on 16 vCPUs (Intel Xeon).", "Together these used 24 vCPU-minutes."]}}